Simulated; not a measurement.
{"formula": "Sc2Ni6Si", "space_group": "P-3m1", "property": "relaxed structure and formation energy", "method": {"name": "r²SCAN", "program": "dft", "known_error": "On alloys and other crystals with few anions or none in our tests, it missed measured formation enthalpies by 0.05 eV per atom and volumes by 1.5% on average. Its competing phases and elements may have used any of our builds. Put on one zero, their energies agreed within 0.13 meV per atom in nine of ten, but about one magnetic run in fifty ended in another state."}, "notes": ["A learned potential took the relaxation's first steps, and DFT finished it. No distortion of lower symmetry was looked for, except any that an order of spins or orbitals brings, so the crystal may be unstable against one.", "The hull is built from a list of measured and predicted phases of these elements, in the same method. Most of those were relaxed by a learned potential and then loosely by DFT, which in a few left the potential's cell as it was.", "In our tests the cohesive energies of 22 transition metals missed by 0.4 eV per atom on average, and a compound carries its elements' errors in proportion.", "The states at the Fermi level are averaged over about 0.1 eV.", "The formation energy is relative to hcp Sc (ferromagnetic in r²SCAN, unlike the real metal; the moments lower that metal by about 40 meV per Sc atom), ferromagnetic fcc Ni and diamond Si."], "values": {"formation_energy_eV_per_atom": -0.513, "energy_above_hull_meV_per_atom": 45, "cohesive_energy_eV_per_atom": 5.03, "band_gap_eV": 0.0, "states_at_fermi_level_per_eV_per_atom": 0.48, "unenhanced_sommerfeld_coefficient_mJ_per_K2_per_mol_of_atoms": 1.14, "density_g_per_cm3": 6.78, "volume_Å3_per_atom": 12.8, "magnetic_order": "none", "dimensions_of_bonding": 3, "is_polar": false, "nearest_neighbours_Å": {"Ni–Si": 2.27, "Sc–Ni": 2.65}, "neighbours": {"Sc": "12 Ni (6 at 2.65, 3 at 2.90 and 3 at 3.10 Å), 3 Si at 3.01 Å and 3 Sc at 3.34 Å", "Ni": "1 Si at 2.27 Å, 6 Ni (2 at 2.41, 2 at 2.42 and 2 at 2.59 Å) and 4 Sc (2 at 2.65, 1 at 2.90 and 1 at 3.10 Å)", "Si": "6 Ni at 2.27 Å and 6 Sc at 3.01 Å [icosahedron]"}, "lowest_mixture_of_other_formulas": [{"formula": "ScNi3", "space_group": "R-3m", "share_of_atoms": 0.527, "formation_energy_eV_per_atom": -0.401, "structure_is_by_analogy": true}, {"formula": "Sc6Ni16Si7", "space_group": "Fm-3m", "share_of_atoms": 0.358, "formation_energy_eV_per_atom": -0.767, "structure_is_from": "the Materials Project"}, {"formula": "Sc2Ni9Si3", "space_group": "C2/c", "share_of_atoms": 0.115, "formation_energy_eV_per_atom": -0.633, "structure_is_from": "Alexandria"}], "energy_above_that_mixture_meV_per_atom": 45}, "structure": {"cell": {"a": 5.002, "c": 5.318}, "sites": [["Sc", "2d", "1/3", "2/3", 0.158], ["Ni", "6i", 0.1727, 0.8273, 0.679], ["Si", "1a", 0, 0, 0]], "relaxed_in": "r²SCAN", "before_relaxation": {"source": "a calculated one from the Alexandria database", "space_group": "P-3m1", "cell": {"a": 5.067, "c": 5.337}, "sites": [["Sc", "2d", "1/3", "2/3", 0.1588], ["Ni", "6i", 0.173, 0.827, 0.6805], ["Si", "1a", 0, 0, 0]]}}, "notes_on_the_results": {"notes": ["Another structure of this formula, one from Alexandria in space group C2/m, lies 8 meV per atom below the crystal. That structure has a formation energy of −0.521 eV per atom and 12.8 Å³ per atom, and is listed with 9 atoms in its primitive cell. On its own mesh of k-points, that structure's gap is zero in r²SCAN.", "No lower state came from starting with parallel spins."]}, "run_times": {"relaxation_and_ground_state": ["The learned potential PET-OMat, first guess at the structure, which DFT may not use (9 atoms): 10 s on 4 vCPUs (AMD EPYC).", "r²SCAN single point, 5 runs (9 atoms): from 8 s (336 k-points, light settings) to 18 s (900 k-points) on 4 vCPUs (AMD EPYC), summing to 59 s.", "r²SCAN relaxation (9 atoms, 448 k-points, 9 steps): 11 s on 16 vCPUs (AMD EPYC).", "r²SCAN single point with band energies (9 atoms, 486 k-points, bands at 262 k-points): 13 s on 16 vCPUs (AMD EPYC).", "Together these used 11 vCPU-minutes."]}}